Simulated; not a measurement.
{"molecule": "ZrCpH2", "what": "How (cyclopentadienyl)dihydridozirconium ionises, takes up an electron and breaks into ions, in the gas", "formula": "C5H7Zr", "ligands": {"Cp": "cyclopentadienyl"}, "about": "Each species is calculated as one molecule in vacuum, in its lowest form found. Molecules are chosen to fill series, and some have never been made.", "series": ["The ions of MCpH2, in the gas", "The ions of ZrH2X, in the gas", "The ions of ZrCpX2, in the gas", "The ions of ZrCpHₙ, in the gas", "Ions by the loss of Cp from MCpH2, in the gas", "Ions by the loss of X from ZrH2X, in the gas", "Ions by the loss of Cp from ZrCpX2, in the gas", "Ions by the loss of Cp from ZrCpHₙ, in the gas", "Ions by the loss of H from MCpH2, in the gas", "Ions by the loss of H from ZrH2X, in the gas", "Ions by the loss of X from ZrCpX2, in the gas", "Ions by the loss of H from ZrCpHₙ, in the gas"], "method": {"program": "PySCF 2.15.1, with density fitting. Our own code converges most of its orbitals, by direct minimisation, moves the atoms, and does some of its sums in a faster order.", "structures": "Relaxed in ωB97X-D3(BJ) and def2-TZVP (def2-SVP on C and H past 12 atoms), with core potentials beyond Kr, and with diffuse s and p functions for an anion. Differences of its forces gave the harmonic vibrations. Hirshfeld's charges and spins rest on spherical, spin-restricted Hartree–Fock atoms in their ground configurations, with fractional fillings.", "search": "A neutral's shapes, conformers and spins were searched with the learned potential OrbMol-v2, and then with DFT. Each ion was relaxed in its likely spins, first in def2-SVP, from the neutral's structure, from forms that the potential proposed and, with up to 8 atoms, from stretched and bent ones. It's the lowest form that any start reached, even if its bonds changed. Other isomers weren't searched for, and may lie lower.", "energies": "Differences of single points on those structures, with all electrons and scalar relativity (X2C), in x2c-TZVPPall with diffuse s, p and d functions (on H, x2c-TZVPall with a diffuse s). Each electronic state is the lowest found in ωB97X-D3(BJ), and the other methods start from it. Open shells are unrestricted, and so is a singlet where that was found to lower it. The main method is ωB97M-V, whose VV10 term is added after convergence, and B2GP-PLYP is a double hybrid. Each species has the spin that is lowest in ωB97M-V, unless all three other functionals put another lower. PBE0, and r²SCAN more so, tend to spread a hole or an extra electron too widely, which makes such ions too stable. An anion counts only if it holds its electron, in ωB97M-V and at its own structure, since the energy of one that doesn't depends on the basis.", "CCSD(T)": "On BHandHLYP's determinant of the same state, in x2c-QZVPPall with diffuse s to f functions (on H, x2c-TZVPPall with diffuse s and p). The empty orbitals are cut to the natural ones with fillings over about 10⁻⁴, and MP2 adds the rest. The valence is correlated, with the outer core of groups 1 to 12 and the filled d shell of groups 13 and 14. It isn't extrapolated to a complete basis.", "shared_terms": "Every method's value includes the same spin–orbit shift, from two-component X2C with Boettger's screening, in a split-valence basis, with 30% exact and 70% non-collinear Slater exchange, whose spin part is scaled where a transition metal's spin would otherwise change. In tests that scaling itself lowered a state by up to 0.14 eV (2% of an ionisation energy), and which states had it isn't recorded. The shift can also miss much of a degenerate level's lowering, which matters most in small radicals of heavy metals. Adiabatic values and thresholds are for 0 K, with the same unscaled zero-point energies. Vertical ones have none. An affinity is positive where the anion lies below the neutral.", "neutrals_whose_search_was_refined_in_PBE0-D3(BJ)_in_dft": ["ZrCpH2", "ZrH2", "Cp"]}, "checks_against_measurements": ["On 24 measured vertical ionisation energies of transition metals' compounds (d⁰ and d¹⁰ halides and oxides, metallocenes and two carbonyls), ωB97M-V is off by a mean of 0.22 eV (2.3%), which passes the limit of 5% that was set beforehand, as do its trends. It had no case like this one, so this counts as unchecked.", "On 23 measured adiabatic ionisation energies of transition metals' compounds (small oxides, carbonyls, Cp compounds and three monofluorides), ωB97M-V is off by a mean of 0.22 eV (2.9%), which passes the limit of 5% that was set beforehand, as do its trends. It had no case like this one, so this counts as unchecked.", "On 36 measured adiabatic electron affinities of transition metals' compounds (mostly oxides and carbonyls, with only two halides), ωB97M-V is off by a mean of 0.20 eV (9.8%), which passes the limit of 12% that was set beforehand, as do its trends. It had no case like this one, so this counts as unchecked.", "On 14 measured vertical detachment energies (two thirds of them of metal halides' closed-shell anions), ωB97M-V is off by a mean of 0.13 eV (2.7%), but that is too few to judge. It gave no value for 1 more. Its mean signed error is -2.0%, and its largest is 0.22 eV. Its differences between related molecules are 17% off, and 5 of the 5 that are clearly not zero have the right sign. The other methods' mean errors are PBE0-D3(BJ) 11.1% on 14, r²SCAN-D4 15.0% on 14, B2GP-PLYP-D3(BJ) 5.4% on 14, CCSD(T) 1.2% on 14.", "On 16 measured thresholds of dissociative ionisation (of halomethanes, three hydrides and three carbonyls), ωB97M-V is off by a mean of 0.25 eV (2.1%), which passes the limit of 3% that was set beforehand, as do its trends. It had no case like this one, so this counts as unchecked.", "Vertical affinities and the other thresholds have no check of their own."], "check_of_the_search": "120 of these molecules, of up to 25 atoms, were drawn at random and calculated again from other starts, with twice the search. Of 63 main-group ones, 59 kept their ionisation energies and adiabatic affinity within 0.05 eV (about 0.5% of an ionisation energy), and in 1 a value changed by over 0.2 eV or only one search found the ion. Of 57 with a transition metal, 54 kept their ionisation energies and adiabatic affinity within 0.05 eV (about 0.5% of an ionisation energy), and in none a value changed by over 0.2 eV or only one search found the ion.", "check_in_a_second_code": "Psi4 1.11 repeated ωB97M-V's single points for 56 small molecules drawn at random, from its own first guess and with no search for the electronic state. Of 99 adiabatic ionisation energies and affinities, 88 agree within 0.02 eV (about 0.2% of an ionisation energy, or 1% of an affinity), and 9 differ by over 0.1 eV. In 8 of those Psi4's total energies are the higher, as they would be if it stopped in a higher state. The median difference is 0.3 meV. ", "doubts": ["Some of these results are doubtful; see the notes after them."], "ionisation": {"vertical_ionisation_energy": {"eV": {"ωB97M-V": 6.59, "PBE0-D3(BJ)": 6.6, "r²SCAN-D4": 6.64, "B2GP-PLYP-D3(BJ)": 6.57, "CCSD(T)": 6.62}, "agreement": "They agree on its sign, and span 0.07 eV (1% of ωB97M-V's).", "of_which_eV": {"spin–orbit": 0.0}}, "adiabatic_ionisation_energy": {"eV": {"ωB97M-V": 6.3, "PBE0-D3(BJ)": 6.23, "r²SCAN-D4": 6.28, "B2GP-PLYP-D3(BJ)": 6.26, "CCSD(T)": 6.31}, "agreement": "They agree on its sign, and span 0.08 eV (1% of ωB97M-V's).", "of_which_eV": {"zero-point": 0.1, "spin–orbit": 0.0}}, "the_ion's_relaxation_from_the_neutral's_structure_in_ωB97M-V_eV": -0.4, "the_orbital_that_is_emptied_in_ωB97M-V": {"percent_on": {"Zr 4d": 75, "Zr 5s": 15, "C 2p": 5}, "rms_radius_Å": 1.6, "without_that_electron_it_is_a": "singlet"}}, "attachment": {"vertical_electron_affinity": {"eV": {"ωB97M-V": 0.4, "PBE0-D3(BJ)": 0.5, "r²SCAN-D4": 0.53, "B2GP-PLYP-D3(BJ)": 0.37, "CCSD(T)": 0.44}, "agreement": "They agree on its sign, and span 0.16 eV (40% of ωB97M-V's).", "of_which_eV": {"spin–orbit": 0.0}}, "adiabatic_electron_affinity": {"eV": {"ωB97M-V": 0.65, "PBE0-D3(BJ)": 0.72, "r²SCAN-D4": 0.77, "B2GP-PLYP-D3(BJ)": 0.6, "CCSD(T)": 0.68}, "agreement": "They agree on its sign, and span 0.17 eV (26% of ωB97M-V's).", "of_which_eV": {"zero-point": 0.09, "spin–orbit": 0.0}}, "anion's_vertical_detachment_energy": {"eV": {"ωB97M-V": 0.76, "PBE0-D3(BJ)": 0.86, "r²SCAN-D4": 0.91, "B2GP-PLYP-D3(BJ)": 0.71, "CCSD(T)": 0.77}, "agreement": "They agree on its sign, and span 0.20 eV (26% of ωB97M-V's).", "of_which_eV": {"spin–orbit": 0.0}}, "the_ion's_relaxation_from_the_neutral's_structure_in_ωB97M-V_eV": -0.16, "the_extra_electron's_orbital_in_the_relaxed_anion_in_ωB97M-V": {"percent_on": {"Zr 4d": 83, "C 2p": 15}, "rms_radius_Å": 1.7, "without_that_electron_it_is_a": "doublet"}}, "breaking": {"a_threshold_is": "The least energy that an electron has to bring, for two parts at rest in their lowest forms. An ion can appear later than that, since no barrier or rate of breaking is calculated, and attachment happens only at the molecule's resonances, which aren't calculated either. A negative threshold means that the step gives out energy. To break a bond into neutrals or an ion pair, an electron usually has to excite the molecule first, which can take several eV more than the energy given. Only the breaks that are listed were calculated, and another, such as one within a ligand or the loss of H2 or HX, may need less.", "breaks": [{"parts": [{"species": "ZrH2", "name": "zirconium dihydride", "spins": {"ZrH2": "triplet", "ZrH2⁺": "doublet", "ZrH2⁻": "doublet"}, "in_ωB97M-V_eV": {"adiabatic ionisation energy": 6.87, "adiabatic electron affinity": 0.7}}, {"species": "Cp", "name": "cyclopentadienyl radical", "spins": {"Cp": "doublet", "Cp⁺": "triplet", "Cp⁻": "singlet"}, "in_ωB97M-V_eV": {"adiabatic ionisation energy": 8.32, "adiabatic electron affinity": 1.78}}], "thresholds": [{"bond dissociation energy at 0 K": "ZrCpH2 → ZrH2 + Cp", "eV": {"ωB97M-V": 4.71, "PBE0-D3(BJ)": 4.59, "r²SCAN-D4": 4.45, "B2GP-PLYP-D3(BJ)": 4.86, "CCSD(T)": 4.86}, "agreement": "They agree on its sign, and span 0.41 eV (9% of ωB97M-V's).", "of_which_eV": {"zero-point": -0.2, "spin–orbit": -0.01}}, {"dissociative ionisation": "e⁻ + ZrCpH2 → ZrH2⁺ + Cp + 2 e⁻", "eV": {"ωB97M-V": 11.58, "PBE0-D3(BJ)": 11.62, "r²SCAN-D4": 11.61, "B2GP-PLYP-D3(BJ)": 11.82, "CCSD(T)": 11.83}, "agreement": "They agree on its sign, and span 0.25 eV (2% of ωB97M-V's).", "of_which_eV": {"zero-point": -0.17, "spin–orbit": 0.0}, "dissociation_energy_of_ZrCpH2⁺_into_these_in_ωB97M-V_eV": 5.28}, {"dissociative ionisation": "e⁻ + ZrCpH2 → ZrH2 + Cp⁺ + 2 e⁻", "eV": {"ωB97M-V": 13.03, "PBE0-D3(BJ)": 12.84, "r²SCAN-D4": 12.65, "B2GP-PLYP-D3(BJ)": 13.04, "CCSD(T)": 13.26}, "agreement": "They agree on its sign, and span 0.61 eV (5% of ωB97M-V's).", "of_which_eV": {"zero-point": -0.12, "spin–orbit": -0.01}, "dissociation_energy_of_ZrCpH2⁺_into_these_in_ωB97M-V_eV": 6.73}, {"dissociative attachment": "e⁻ + ZrCpH2 → ZrH2⁻ + Cp", "eV": {"ωB97M-V": 4.01, "PBE0-D3(BJ)": 3.98, "r²SCAN-D4": 3.82, "B2GP-PLYP-D3(BJ)": 4.28, "CCSD(T)": 4.0}, "agreement": "They agree on its sign, and span 0.46 eV (11% of ωB97M-V's).", "of_which_eV": {"zero-point": -0.24, "spin–orbit": -0.03}, "dissociation_energy_of_ZrCpH2⁻_into_these_in_ωB97M-V_eV": 4.67}, {"dissociative attachment": "e⁻ + ZrCpH2 → ZrH2 + Cp⁻", "eV": {"ωB97M-V": 2.93, "PBE0-D3(BJ)": 2.86, "r²SCAN-D4": 2.77, "B2GP-PLYP-D3(BJ)": 3.02, "CCSD(T)": 3.05}, "agreement": "They agree on its sign, and span 0.28 eV (10% of ωB97M-V's).", "of_which_eV": {"zero-point": -0.2, "spin–orbit": -0.01}, "dissociation_energy_of_ZrCpH2⁻_into_these_in_ωB97M-V_eV": 3.58}, {"ion pair": "e⁻ + ZrCpH2 → ZrH2⁺ + Cp⁻ + e⁻", "eV": {"ωB97M-V": 9.8, "PBE0-D3(BJ)": 9.89, "r²SCAN-D4": 9.92, "B2GP-PLYP-D3(BJ)": 9.98, "CCSD(T)": 10.02}, "agreement": "They agree on its sign, and span 0.22 eV (2% of ωB97M-V's).", "of_which_eV": {"zero-point": -0.17, "spin–orbit": 0.0}}]}, {"parts": [{"species": "ZrCpH", "name": "(cyclopentadienyl)hydridozirconium", "spins": {"ZrCpH": "triplet", "ZrCpH⁺": "doublet", "ZrCpH⁻": "quartet"}, "in_ωB97M-V_eV": {"adiabatic ionisation energy": 5.94, "adiabatic electron affinity": 0.45}}, {"species": "H", "name": "hydrogen atom", "spins": {"H": "doublet", "H⁺": "singlet", "H⁻": "singlet"}, "in_ωB97M-V_eV": {"adiabatic ionisation energy": 13.45, "adiabatic electron affinity": 0.76}}], "thresholds": [{"bond dissociation energy at 0 K": "ZrCpH2 → ZrCpH + H", "eV": {"ωB97M-V": 3.03, "PBE0-D3(BJ)": 2.83, "r²SCAN-D4": 2.86, "B2GP-PLYP-D3(BJ)": 2.9, "CCSD(T)": 2.98}, "agreement": "They agree on its sign, and span 0.20 eV (7% of ωB97M-V's).", "of_which_eV": {"zero-point": -0.18, "spin–orbit": 0.0}}, {"dissociative ionisation": "e⁻ + ZrCpH2 → ZrCpH⁺ + H + 2 e⁻", "eV": {"ωB97M-V": 8.98, "PBE0-D3(BJ)": 8.79, "r²SCAN-D4": 8.88, "B2GP-PLYP-D3(BJ)": 8.89, "CCSD(T)": 9.02}, "agreement": "They agree on its sign, and span 0.23 eV (3% of ωB97M-V's).", "of_which_eV": {"zero-point": -0.1, "spin–orbit": 0.0}, "dissociation_energy_of_ZrCpH2⁺_into_these_in_ωB97M-V_eV": 2.67}, {"dissociative ionisation": "e⁻ + ZrCpH2 → ZrCpH + H⁺ + 2 e⁻", "eV": {"ωB97M-V": 16.49, "PBE0-D3(BJ)": 16.47, "r²SCAN-D4": 16.47, "B2GP-PLYP-D3(BJ)": 16.48, "CCSD(T)": 16.58}, "agreement": "They agree on its sign, and span 0.11 eV (1% of ωB97M-V's).", "of_which_eV": {"zero-point": -0.18, "spin–orbit": 0.0}, "dissociation_energy_of_ZrCpH2⁺_into_these_in_ωB97M-V_eV": 10.18}, {"dissociative attachment": "e⁻ + ZrCpH2 → ZrCpH⁻ + H", "eV": {"ωB97M-V": 2.59, "PBE0-D3(BJ)": 2.2, "r²SCAN-D4": 2.17, "B2GP-PLYP-D3(BJ)": 2.43, "CCSD(T)": 2.43}, "agreement": "They agree on its sign, and span 0.42 eV (16% of ωB97M-V's).", "of_which_eV": {"zero-point": -0.24, "spin–orbit": 0.0}, "dissociation_energy_of_ZrCpH2⁻_into_these_in_ωB97M-V_eV": 3.24}, {"dissociative attachment": "e⁻ + ZrCpH2 → ZrCpH + H⁻", "eV": {"ωB97M-V": 2.27, "PBE0-D3(BJ)": 2.25, "r²SCAN-D4": 2.19, "B2GP-PLYP-D3(BJ)": 2.39, "CCSD(T)": 2.26}, "agreement": "They agree on its sign, and span 0.20 eV (9% of ωB97M-V's).", "of_which_eV": {"zero-point": -0.18, "spin–orbit": 0.0}, "dissociation_energy_of_ZrCpH2⁻_into_these_in_ωB97M-V_eV": 2.92}, {"ion pair": "e⁻ + ZrCpH2 → ZrCpH⁺ + H⁻ + e⁻", "eV": {"ωB97M-V": 8.21, "PBE0-D3(BJ)": 8.21, "r²SCAN-D4": 8.2, "B2GP-PLYP-D3(BJ)": 8.38, "CCSD(T)": 8.3}, "agreement": "They agree on its sign, and span 0.18 eV (2% of ωB97M-V's).", "of_which_eV": {"zero-point": -0.1, "spin–orbit": 0.0}}]}], "notes": ["In ωB97M-V the lowest dissociative ionisation here is e⁻ + ZrCpH2 → ZrCpH⁺ + H + 2 e⁻, at 8.98 eV. It's the lowest in the other methods too.", "In ωB97M-V the lowest dissociative attachment here is e⁻ + ZrCpH2 → ZrCpH + H⁻, at 2.27 eV. Another is lower in PBE0-D3(BJ) and r²SCAN-D4."]}, "structures": [{"species": "ZrCpH2", "spin": "doublet", "⟨S²⟩_in_ωB97M-V": 0.75, "in_ωB97X-D3(BJ)": {"parts": [{"part": "Zr", "count": 1, "Hirshfeld_charge_e": 0.45, "Hirshfeld_spin": 0.88}, {"part": "Cp", "count": 1, "distances_Å": {"Zr–C": [2.432, 2.436, 2.482, 2.49, 2.516]}, "Hirshfeld_charge_e": 0.0, "Hirshfeld_spin": 0.11}, {"part": "H", "count": 2, "distances_Å": {"Zr–H": 1.904}, "Hirshfeld_charge_e": -0.22, "Hirshfeld_spin": 0.0}], "angles_degrees": {"Cp–Zr–H": [112, 118], "H–Zr–H": [122]}, "zero_point_energy_eV": 2.573, "atoms_Å": "Zr 0.000 0.000 0.000; C 2.393 -0.069 -0.654; C 2.069 1.260 -0.261; C 1.756 1.248 1.128; C 1.911 -0.087 1.593; C 2.299 -0.892 0.496; H 2.689 -0.393 -1.652; H 2.046 2.135 -0.912; H 1.479 2.111 1.732; H 1.732 -0.436 2.610; H 2.467 -1.970 0.525; H -0.906 1.379 -0.951; H -0.879 -1.033 1.325"}}, {"species": "ZrCpH2⁺", "spin": "singlet", "spins_relaxed": ["singlet", "triplet"], "starts_relaxed": {"by the learned potential": 44, "by DFT": 4}, "in_ωB97X-D3(BJ)": {"parts": [{"part": "Zr", "count": 1, "Hirshfeld_charge_e": 0.94}, {"part": "Cp", "count": 1, "distances_Å": {"Zr–C": [2.393, 2.394, 2.424, 2.43, 2.431]}, "Hirshfeld_charge_e": 0.33}, {"part": "H", "count": 2, "distances_Å": {"Zr–H": 1.806}, "Hirshfeld_charge_e": -0.13}], "angles_degrees": {"Cp–Zr–H": [100], "H–Zr–H": [113]}, "zero_point_energy_eV": 2.677, "atoms_Å": "Zr 0.000 0.000 0.000; C 0.057 1.991 -1.329; C 1.379 1.764 -0.844; C 1.870 0.573 -1.441; C 0.841 0.058 -2.273; C -0.270 0.940 -2.225; H -0.586 2.837 -1.073; H 1.930 2.407 -0.152; H 2.854 0.131 -1.291; H 0.889 -0.874 -2.841; H -1.204 0.825 -2.776; H 1.333 -1.188 0.268; H -1.465 -0.727 -0.765"}}, {"species": "ZrCpH2⁻", "spin": "triplet", "⟨S²⟩_in_ωB97M-V": 2.0, "spins_relaxed": ["singlet", "triplet"], "electronic_energies_of_other_low_spins_over_this_one_eV": {"singlet": {"ωB97M-V": 0.18, "PBE0-D3(BJ)": 0.2, "r²SCAN-D4": 0.14, "B2GP-PLYP-D3(BJ)": 0.13, "note": "This is a mixture of spins (⟨S²⟩ is 0.69 in ωB97M-V), so the pure singlet's gap may differ much."}}, "starts_relaxed": {"by the learned potential": 44, "by DFT": 4}, "in_ωB97X-D3(BJ)": {"parts": [{"part": "Zr", "count": 1, "Hirshfeld_charge_e": 0.04, "Hirshfeld_spin": 1.55}, {"part": "Cp", "count": 1, "distances_Å": {"Zr–C": [2.439, 2.44, 2.494, 2.496, 2.535]}, "Hirshfeld_charge_e": -0.47, "Hirshfeld_spin": 0.41}, {"part": "H", "count": 1, "distances_Å": {"Zr–H": 1.974}, "Hirshfeld_charge_e": -0.27, "Hirshfeld_spin": 0.02}, {"part": "H", "count": 1, "distances_Å": {"Zr–H": 2.004}, "Hirshfeld_charge_e": -0.29, "Hirshfeld_spin": 0.02}], "angles_degrees": {"Cp–Zr–H": [114, 135], "H–Zr–H": [111]}, "zero_point_energy_eV": 2.484, "atoms_Å": "Zr 0.000 0.000 0.000; C 2.436 -0.115 -0.067; C 1.991 -1.133 0.837; C 1.432 -0.486 1.984; C 1.547 0.914 1.789; C 2.150 1.154 0.527; H 2.933 -0.276 -1.025; H 2.086 -2.210 0.692; H 1.016 -0.980 2.862; H 1.158 1.681 2.461; H 2.377 2.131 0.099; H -1.345 1.233 0.753; H -0.755 -1.037 -1.540"}}], "notes_on_the_results": {"doubts": ["In the reference determinant of B2GP-PLYP-D3(BJ), ZrH2⁻ is a mixture of spins (⟨S²⟩ is 1.32, against 0.75 for a pure doublet), which makes B2GP-PLYP-D3(BJ) less sure.", "The methods disagree on the spin of ZrCpH⁻: the doublet is lower in ωB97M-V, by up to 0.03 eV. The relaxed ZrCpH⁻ is taken as the quartet in every method."]}, "run_times": ["ωB97X-D3(BJ) relaxations of a neutral species, with its vibrations, and its single points in four functionals and with spin–orbit coupling, and its ions at that structure, its Hartree–Fock orbitals and its dipole in small fields, in PySCF, 2 runs (12 to 13 atoms): 901 to 1,591 s each on 8 vCPUs (AMD EPYC, Intel Xeon).", "CCSD(T) in a quadruple-zeta basis, in PySCF, 12 runs (12 to 13 atoms): 261 to 6,870 s each on 16 vCPUs (AMD EPYC, Intel Xeon).", "search over the ions' shapes, conformers and spins, with the learned potential OrbMol-v2, 4 runs (3 to 13 atoms): 16 to 77 s each on 4 vCPUs (AMD EPYC, Intel Xeon).", "ωB97X-D3(BJ) relaxations of a cation, with its vibrations, and its single points in four functionals and with spin–orbit coupling, in PySCF, 2 runs (12 to 13 atoms): 387 to 1,717 s each on 8 vCPUs (Intel Xeon).", "ωB97X-D3(BJ) relaxations of an anion, with its vibrations, and its single points in four functionals and with spin–orbit coupling, in PySCF, 2 runs (12 to 13 atoms): 925 to 1,990 s each on 8 vCPUs (AMD EPYC, Intel Xeon).", "ωB97X-D3(BJ) relaxations of a neutral species, with its vibrations, and its single points in four functionals and with spin–orbit coupling, and its ions at that structure, its Hartree–Fock orbitals and its dipole in small fields, in PySCF, 3 runs (1 to 10 atoms): 6 to 519 s each on 4 vCPUs (AMD EPYC, Intel Xeon).", "CCSD(T) in a quadruple-zeta basis, in PySCF, 6 runs (1 to 3 atoms): 4 to 56 s each on 4 vCPUs (AMD EPYC, Intel Xeon).", "ωB97X-D3(BJ) relaxations of a cation, with its vibrations, and its single points in four functionals and with spin–orbit coupling, in PySCF, 3 runs (1 to 10 atoms): 4 to 537 s each on 4 vCPUs (AMD EPYC, Intel Xeon).", "ωB97X-D3(BJ) relaxations of an anion, with its vibrations, and its single points in four functionals and with spin–orbit coupling, in PySCF, 3 runs (1 to 10 atoms): 4 to 441 s each on 4 vCPUs (AMD EPYC, Intel Xeon).", "CCSD(T) in a quadruple-zeta basis, in PySCF, 3 runs (10 atoms): 145 to 487 s each on 8 vCPUs (AMD EPYC, Intel Xeon).", "search over shapes, conformers and spins, with the learned potential OrbMol-v2 (12 atoms): 52 s on 4 vCPUs (AMD EPYC)."]}